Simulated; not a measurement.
{"step": "MoCp(CO)2(NO)* → MoCp(CO)(NO)* + CO*", "covered_by": "NH*, 18 in the cell, or 10.8 a nm²", "abbreviations": {"Cp": "cyclopentadienyl, C5H5"}, "face": "Mo(321)", "about": "Part of a network of reactions for the thermal atomic layer deposition of Mo on itself. The slab was cut from the crystal at rev-vdW-DF2's lattice (a = 3.149 Å), and is 8.2 Å thick, with its lowest 45% of atoms held. It has narrow (110) terraces, between close-packed steps. In rev-vdW-DF2's tests of this slab with Cl, CO and an adatom, a finer k-mesh than the energies' moved an energy of adsorption by up to 0.02 eV (0.9%), a wider cell (where the site was the same) by 0.010 eV (0.5%), and more held layers by 0.007 eV (0.4%), where the percentages are of those energies' mean size.", "method": "Plane-wave PAW DFT in our DFT code. rev-vdW-DF2 made the structures and vibrations, from starts that learned potentials proposed, and r²SCAN+rVV10, optB88-vdW and RPBE are single points on those structures. optB88-vdW is close kin to rev-vdW-DF2, so their agreement shows little. RPBE has no dispersion, so it binds large fragments too weakly, to the slab and to each other. A star marks what is adsorbed. Energies are electronic, with no zero-point energy unless they say so. PET-MAD ran with D3 dispersion. The slab is Mo99, with its lowest 45 atoms held, in a cell of 1.67 nm² by 25 Å, with a dipole correction. Its k-mesh is 2×2 shifted for structures and 2×2 shifted for energies, which are extrapolated from a Gaussian smearing of 0.2 eV. Each energy had a search for lower electronic states. rev-vdW-DF2's also tested for a magnet, and the other methods have spin only where it found one. In a bond or a structure the slab's atoms are marked (s) and the layer's (l), and z is from the slab's highest atom under the layer alone. Atoms count as bonded within 1.22 times the sum of their covalent radii plus 0.1 Å, and hollows of different stacking aren't told apart. Wavenumbers are with the slab held still, so by the reduced mass the stretch of a bond to one of its atoms is too low, by up to about half where that atom is much the lighter. The layer is held still too, so the stretch of a heavy atom's bond to one of its light atoms can be several times too low. The layer's copies are spectators, and whatever the equation names is added to them. Every structure has that same count, which stay whole on the slab but are arranged anew, and its energy is taken against the layer alone, as its own search arranged it, which needn't be the lowest way. What is added can squeeze the spectators into the rest of a small cell, which can cost more than on a wide face at this coverage. Only a metal atom that is added, bare or in a complex, may bond to spectators, and not if one of its ligands is their like. Any other bond to one counts as another species, and so as another step. Whether such a layer would form, or last at a process's temperature, isn't tested here. Each reactant and product is at its lowest found, in a cell of its own with the whole layer. But MoCp(CO)2(NO)* was sought by landing the free molecule, so a lower form may lie behind a barrier. A path may pass through such a form, and the values still count from the given one.", "the_layer_alone_in_rev-vdW-DF2": {"copies_by_their_bonds": {"N to 3 Mo": 18}}, "search": "The learned potential PET-MAD began 18 scans and 40 guesses with the bonds half made, tried tops in 80 further arrangements of the spectators, and refined the lowest. DFT tried 2 of its lowest paths, and a lower one may exist. Moves between sites, of the spectators too, are taken to be faster than the step.", "known_errors": ["Against 15 barriers of small molecules on Ru, Rh, Ir and NiAl, derived from measurements (three are those of functionals that match molecular beams, one of them RPBE), the mean absolute error was 0.41 eV (46% of the mean size) in rev-vdW-DF2, 0.50 (55%) in r²SCAN+rVV10, 0.35 (39%) in optB88-vdW and 0.16 (18%) in RPBE. On average rev-vdW-DF2 put the 7 from the gas 0.56 eV (77%) too low, the 5 splittings on the surface 0.29 eV (31%) too low and the 3 recombinations 0.28 eV (22%) too high. In rev-vdW-DF2, 29 differences between them of over 0.2 eV (0.87 on average) were 58% off, and 86% had the right sign. So rev-vdW-DF2 missed our pass mark (0.2 eV and 25%, with differences under 50% off and 85% right in sign). RPBE met it. Trends between faces are barely tested. No measured case had a halogen, a precursor or a large ligand, or was on Mo or a silicide.", "In all 26 whole reactions that were checked against tabulated enthalpies (of metal halides, carbonyls and RuO₄), all four methods put the way from the gaseous precursor to the film too far uphill, by a mean 1.6 to 1.9 eV a molecule (47% to 57% of the mean size). Their spread doesn't show this error, and how it's shared among the steps is unknown.", "That check is of clean faces. Among spectators only two values were checked, water's binding among O on Ru and CO's barrier to burning among O on Rh (with 0.44 of a layer, against the measured 0.5), and the mean absolute error was 0.18 eV (20% of the mean size) in rev-vdW-DF2, 0.33 (37%) in r²SCAN+rVV10, 0.18 (21%) in optB88-vdW and 0.27 (30%) in RPBE. These are too few for a pass.", "A lower arrangement may exist. A fragment that is no step's reactant has seldom had such a start.", "Of 161 random states and tops on covered faces, a search twice as long from another seed found one lower by over 0.1 eV for 29 (18%), by 1.12 eV at most, and only a higher one for 25. It found one for 1 of the 2 that had none.", "In 14 random cases with no spin in the narrower cells, VASP's r²SCAN+rVV10 gave the saddles' heights over their two ends within 0.008 eV of this program's on average (1.0% of their mean size), and 0.04 eV at worst."], "outcome": "The top is a saddle that was converged on DFT's forces, with a negative curvature along its mode. DFT relaxations from its two sides gave the structures before and after it. Those could stop at 0.05 eV/Å, so either may be a shelf and no true minimum. The Mo–C distance is already 2.96 Å in the minimum before this saddle, which is past what counts as a bond. ", "top_above_the_reactants_eV": {"covered": {"rev-vdW-DF2": -0.1, "r²SCAN+rVV10": -0.35, "optB88-vdW": 0.27, "RPBE": 1.48, "range": "1.83 eV, 333% of their mean size (0.62 eV without RPBE)"}, "clean": {"rev-vdW-DF2": 0.49, "r²SCAN+rVV10": 0.58, "optB88-vdW": 0.49, "RPBE": 0.47}}, "top_above_the_free_molecule_eV": {"covered": {"rev-vdW-DF2": -1.76, "r²SCAN+rVV10": -2.4, "optB88-vdW": -1.57, "RPBE": 1.54, "range": "3.94 eV, 217% of their mean size (0.83 eV without RPBE)", "signs": "differ, but only by RPBE's"}, "clean": {"rev-vdW-DF2": -5.82, "r²SCAN+rVV10": -6.5, "optB88-vdW": -5.58, "RPBE": -2.8}}, "rise_of_the_top_from_the_clean_face_eV": {"rev-vdW-DF2": 4.06, "r²SCAN+rVV10": 4.1, "optB88-vdW": 4.01, "RPBE": 4.34, "range": "0.33 eV, 8% of their mean size (0.09 eV without RPBE)", "signs": "agree"}, "entrance": "PET-MAD pressed the molecule through the layer onto the slab and lifted it off in several ways, and DFT relaxed only the highest point of the lowest one or two, with the height of its centre held and springs that keep its bonds from stretching far, which can raise it. A point whose layer then moved by over 0.8 Å is passed over, so the easiest way in may be lower. It lay 4.2 Å from the slab, and at -0.37 eV against the free molecule in rev-vdW-DF2. So no clear barrier over the gas was seen, but the potential may hide one further in.", "rates": {"about": "By transition-state theory, at kT/h over the highest in free energy of the top and the two sides, with no tunnelling, diffusion or count of equivalent paths. Where two fragments meet, a constant is per site, and is to be multiplied by both coverages. The adsorbate's atoms vibrate harmonically on a rigid slab, with imaginary modes and those under 50 cm⁻¹ raised to that, which understates the entropy of what is loosely bound. They leave out the layer's own vibrations and the entropy of its arrangements. The products apart have no energy here, so no rise to them is counted.", "°C": [200, 300, 400], "forward": {"rev-vdW-DF2_zero_point_change_to_the_top_eV": -0.04, "rev-vdW-DF2_prefactor_over_the_top_at_300_°C_per_s": "2.0e+10", "log10_rate_constant_per_s": {"rev-vdW-DF2": [11.8, 11.5, 11.3], "r²SCAN+rVV10": [13.0, 13.1, 13.1], "optB88-vdW": [7.9, 8.3, 8.6], "RPBE": [-5.0, -2.4, -0.5], "range": [18.0, 15.5, 13.6], "range_without_RPBE": [5.1, 4.8, 4.5]}}, "from_the_gas": {"about": "Of an ideal gas that is trapped at every collision, and then either leaves or takes this step, on 15 sites a nm². It assumes a free way to where the path begins, which may be a ready hole in the layer, so the real chance may be orders of magnitude lower.", "collisions_per_site_and_s_at_10_Pa": [5100.0, 4700.0, 4300.0], "log10_chance_per_collision_if_the_way_in_is_free": {"rev-vdW-DF2": [0.0, 0.0, 0.0], "r²SCAN+rVV10": [0.0, 0.0, 0.0], "optB88-vdW": [0.0, 0.0, 0.0], "RPBE": [-25.4, -22.6, -20.5], "range": [25.4, 22.6, 20.5], "range_without_RPBE": [0.0, 0.0, 0.0]}}}, "in_rev-vdW-DF2": {"apart": {"MoCp(CO)2(NO)*": "Mo to 1 Mo; O to 1 Mo (×2); N to 1 Mo"}, "along_the_path": {"before": {"eV_against_the_top_on_the_structures_mesh": -0.04, "parting_Mo1–C14_Å": 2.96, "bonded": "Mo to 5 Mo; C to 2 Mo (×2); O to 2 Mo; N to 3 Mo; O to 1 Mo"}, "top": {"eV_against_the_top_on_the_structures_mesh": 0.0, "parting_Mo1–C14_Å": 3.27, "bonded": "Mo to 5 Mo; C to 2 Mo; O to 2 Mo; C to 3 Mo; N to 3 Mo; O to 1 Mo"}, "after": {"eV_against_the_top_on_the_structures_mesh": -0.26, "parting_Mo1–C14_Å": 3.78, "bonded": "Mo to 6 Mo; C to 2 Mo; O to 2 Mo; C to 3 Mo; N to 3 Mo; O to 1 Mo"}}, "at_the_top": {"bonds_to_the_slab_Å": {"Mo1–Mo(s)": [2.91, 2.92, 3.0, 3.17, 3.25], "C12–Mo(s)": [2.06, 2.25], "O13–Mo(s)": [2.13, 2.24], "C14–Mo(s)": [2.17, 2.2, 2.43], "N16–Mo(s)": [2.08, 2.08, 2.59], "O17–Mo(s)": [2.07]}, "own_bonds_Å": {"Mo1–C2": 2.35, "Mo1–C4": 2.33, "C2–C4": 1.43, "Mo1–C6": 2.37, "C4–C6": 1.43, "Mo1–C8": 2.39, "C6–C8": 1.41, "Mo1–C10": 2.37, "C2–C10": 1.43, "C8–C10": 1.43, "Mo1–C12": 1.97, "C12–O13": 1.36, "C14–O15": 1.22, "Mo1–N16": 2.07, "N16–O17": 1.38}, "bader_charge_e": -2.66, "bader_charges_e": {"Mo1": 1.1, "C2": -0.14, "C4": -0.13, "C6": -0.11, "C8": -0.09, "C10": -0.13, "C12": -0.18, "O13": -1.09, "C14": 0.26, "O15": -1.13, "N16": -0.7, "O17": -0.67}, "work_function_eV": {"the_layer_alone": 2.89, "with_it": 3.47}, "wavenumbers_cm-1": "49 96 107 120 143 174 176 184 238 258 293 303 318 325 334 338 344 379 444 484 504 559 578 582 601 659 795 804 809 824 826 875 898 908 991 992 1038 1044 1056 1115 1234 1347 1361 1405 1420 1520 3134 3144 3154 3164 3179", "to_the_nearest_spectators_Å": ["C12–N(l) 2.41", "O17–N(l) 2.57", "N16–N(l) 2.68"], "structure_Å": "Mo1 0.00 0.00 1.21; C2 -0.51 -1.46 2.98; H3 -0.96 -2.44 2.87; C4 -1.22 -0.23 3.18; H5 -2.30 -0.12 3.16; C6 -0.27 0.80 3.42; H7 -0.51 1.85 3.56; C8 1.02 0.23 3.35; H9 1.97 0.75 3.46; C10 0.88 -1.16 3.08; H11 1.69 -1.87 2.98; C12 1.90 0.27 0.75; O13 3.02 -0.16 1.41; C14 -2.35 -2.22 0.73; O15 -3.06 -1.68 1.57; N16 -1.01 1.75 0.74; O17 -1.60 2.62 1.64; Mo(s) -0.18 -0.52 -1.74; Mo(s) -2.12 1.09 -0.88; Mo(s) 0.11 2.53 -0.83; Mo(s) 2.09 -1.64 -0.01; Mo(s) -0.34 -2.64 0.03; Mo(s) 2.15 0.88 -1.40; Mo(s) 4.55 -0.03 -0.07; Mo(s) -2.51 -1.91 -1.67; Mo(s) -2.55 -4.29 0.04; Mo(s) -2.07 4.05 0.21; N(l) 3.45 1.89 -0.13; N(l) -1.13 5.14 1.59; N(l) -3.53 0.89 0.56"}}, "notes": ["MoCp(CO)2(NO)* is bound differently on the clean face (Mo to 5 Mo; C to 3 Mo; O to 2 Mo (×3); C to 4 Mo; N to 3 Mo), so the two faces' values are of unlike states.", "Where a top lies below the reactants or the products, the barrier is only the rise to the higher of those."], "doubts": ["Some of these results are doubtful; see the notes after them."], "notes_on_the_results": {"doubts": ["MoCp(CO)2(NO)*, with the layer, moves an atom of the slab by about 0.78 Å, so it doesn't simply lie on the face as that was cut.", "In rev-vdW-DF2 3 of 5 starts of MoCp(CO)2(NO)* didn't stay as they were. The lowest of those became MoCpCN(CO)* + 2 O*, 4.88 eV below the given state, which may be short-lived.", "On PET-MAD 6 of 56 starts of MoCp(CO)2(NO)* broke up, so it may split where it reaches the slab, as most of those starts put it in a ready hole in the layer. Its state is only the lowest that stayed whole.", "On PET-MAD 11 of 64 starts of MoCp(CO)2(NO)* on the clean face broke up, so it may split as it lands. Its state is only the lowest that stayed whole.", "On a rigid slab the saddle has no imaginary mode, so its lowest one is left out of the rates."]}, "run_times": ["a search for a fragment's layers with the learned potential PET-MAD (171 atoms): 4,834 s on 16 vCPUs (Intel Xeon).", "anneals by molecular dynamics, and relaxations with a learned potential, and not DFT (135 atoms): 93 s on one shared H100.", "relaxations with a learned potential, and not DFT (135 atoms): 2 s on one shared H100.", "rev-vdW-DF2 relaxation of a slab in our DFT code, 4 runs (135 atoms): 174 to 371 s each on 16 vCPUs (AMD EPYC, Intel Xeon).", "rev-vdW-DF2 single point on a slab in our DFT code, with a search for lower electronic states, 3 runs (135 to 152 atoms): 53 to 1,192 s each on 16 vCPUs (AMD EPYC, Intel Xeon).", "a search for a fragment's poses with the learned potential PET-MAD (116 atoms): 891 s on 16 vCPUs (AMD EPYC).", "a search for a step's saddles with the learned potential PET-MAD, 2 runs (116 to 152 atoms): 2,318 to 4,205 s each on 16 vCPUs (AMD EPYC).", "a search for a fragment's poses among spectators with the learned potential PET-MAD (152 atoms): 2,488 s on 16 vCPUs (AMD EPYC).", "rev-vdW-DF2 search for a saddle and its ends in our DFT code, with the learned potential PET-MAD choosing the steps, 3 runs (152 atoms): 899 to 6,434 s each on 16 vCPUs (AMD EPYC, Intel Xeon).", "r²SCAN+rVV10 single point on a slab in our DFT code, with a search for lower electronic states, 2 runs (135 to 152 atoms): 379 to 497 s each on 16 vCPUs (Intel Xeon).", "optB88-vdW single point on a slab in our DFT code, with a search for lower electronic states, 2 runs (135 to 152 atoms): 67 to 230 s each on 16 vCPUs (AMD EPYC, Intel Xeon).", "RPBE single point on a slab in our DFT code, with a search for lower electronic states, 2 runs (135 to 152 atoms): 52 to 180 s each on 16 vCPUs (AMD EPYC, Intel Xeon).", "rev-vdW-DF2 force constants of an adsorbate by finite differences in our DFT code, 3 runs (152 atoms): 1,258 to 1,454 s each on 16 vCPUs (AMD EPYC)."]}